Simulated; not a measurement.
{"formula": "RbCuPdF5", "space_group": "Imma", "property": "a calculation that gave no result", "of": {"calculation": "magnetocrystalline anisotropy", "settings": {"functional": "r2SCAN", "self-consistent": true}}, "method": {"name": "magnetocrystalline anisotropy, for the crystal as relaxed in r²SCAN+U (U = 3 eV on Cu)", "program": "dft"}, "notes": ["The remaining notes are on the crystal's structure and ground state.", "In our tests on five chlorides and bromides, the gap in r²SCAN with a U was up to 1.5 eV too narrow. We have tested no fluoride, whose gap may be several eV too narrow.", "r²SCAN+U can choose the wrong magnetic order, or give one to a crystal that really has none.", "Where Cu is beyond divalent, the gap and the moments can be false: r²SCAN with a U gave both to LaCuO₃, whose films are paramagnetic metals (Wang et al., arXiv:2504.07369, 2025)."], "structure": {"cell": {"a": 6.327, "b": 7.243, "c": 10.837}, "sites": [["Rb", "4e", 0, 0.25, 0.5829], ["Cu", "4a", 0, 0, 0], ["Pd", "4c", 0.25, 0.25, 0.25], ["F", "4e", 0, 0.25, 0.9416], ["F", "16j", 0.2457, 0.0587, 0.1205]], "relaxed_in": "r²SCAN+U (U = 3 eV on Cu)", "starting_structure": "a calculated one from the Materials Cloud three-dimensional crystals database, as copied in the data set Massive Atomic Diversity"}, "ground_state": {"method": "r²SCAN+U", "program": "dft", "energy_above_hull_meV_per_atom": 14, "magnetic_order": "antiferromagnetic"}, "notes_on_the_results": {"notes": ["The anisotropy is not settled, since with spin–orbit coupling it is left with under 0.1 eV of gap. The finest k-mesh has 180 points, with a smearing of 0.1 eV."]}, "run_times": {"this_calculation": ["r²SCAN single point with force-theorem magnetic anisotropy, stopped by an error (16 atoms, 75 k-points, spin-polarised): 35 s on 16 vCPUs (AMD EPYC).", "r²SCAN single point, 2 runs (16 atoms, spin-polarised): 24 s (75 k-points) and 39 s (180 k-points) on 16 vCPUs (AMD EPYC).", "pymatgen, Ewald sums of magnetic dipoles: 1 s on 4 vCPUs (AMD EPYC).", "r²SCAN+SOC single point, 3 runs (16 atoms, 180 k-points): 2.2 to 2.5 min each on 16 vCPUs (AMD EPYC), summing to 6.8 min.", "Together these used 2.3 vCPU-hours."]}}